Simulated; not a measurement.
{"formula": "Cs2TiF6", "space_group": "Fm-3m", "property": "elastic stiffness", "method": {"name": "r²SCAN, from the stresses under strains of about 1% with the atoms relaxed, at 0 K", "program": "dft", "known_error": "In our tests of r²SCAN on semiconductors and insulators without moments, the bulk modulus was typically 6% from the measured one (167 crystals), and the shear modulus 4%, mostly too high (57)."}, "notes": ["The constants are the independent ones, in Voigt's notation.", "The first three moduli are a polycrystal's, as Hill's means of Reuss's and Voigt's bounds, and they give the sound speeds and the Debye temperature. The hydrostatic bulk modulus is a single crystal's, in the limit of zero pressure. The minimum conductivity is Cahill's estimate of what vibrations alone would carry in the same solid fully disordered, at high temperature, and isn't the crystal's.", "An elastically stable crystal can still have unstable vibrations.", "The remaining notes are on the crystal's structure and ground state.", "The gap of a halide in r²SCAN is typically 25 to 35% too narrow, by our tests."], "structure": {"cell": {"a": 9.034}, "sites": [["Cs", "8c", 0.25, 0.25, 0.25], ["Ti", "4a", 0, 0, 0], ["F", "24e", 0.2074, 0, 0]], "relaxed_in": "r²SCAN", "starting_structure": "a calculated one from the Materials Cloud three-dimensional crystals database, as copied in the data set Massive Atomic Diversity"}, "values": {"bulk_modulus_GPa": 17.4, "shear_modulus_GPa": 6.4, "young_modulus_GPa": 17.0, "poisson_ratio": 0.34, "elastically_stable": true, "elastic_constants_GPa": {"C11": 25.4, "C12": 13.4, "C44": 6.6}, "density_g_per_cm3": 3.85, "hydrostatic_bulk_modulus_GPa": 17.4, "bulk_modulus_bounds_GPa": [17.4, 17.4], "shear_modulus_bounds_GPa": [6.4, 6.4], "universal_anisotropy_index": 0.0, "bulk_over_shear_modulus": 2.73, "young_moduli_along_x_y_z_GPa": [16.1, 16.1, 16.1], "linear_compressibilities_along_x_y_z_per_TPa": [19.2, 19.2, 19.2], "longitudinal_sound_speed_km_per_s": 2.59, "transverse_sound_speed_km_per_s": 1.29, "mean_sound_speed_km_per_s": 1.44, "debye_temperature_K": 157, "minimum_lattice_thermal_conductivity_W_per_m_K": 0.38}, "measured": ["Measured on Cs2TiF6 (P-3m1): density 4.1 g/cm³."], "ground_state": {"method": "r²SCAN", "program": "dft", "energy_above_hull_meV_per_atom": 7, "magnetic_order": "none"}, "notes_on_the_results": {"notes": ["The remaining notes are on the crystal's structure and ground state.", "The crystal lies 7 meV per atom above another structure of this formula, a measured one (COD 1567265) in space group P-3m1."]}, "run_times": {"this_property": ["r²SCAN relaxation in a fixed cell for the elastic constants, 3 runs (9 atoms, 5×5×5 k-mesh): from 6 s (1 step) to 16 s (4 steps) on 4 vCPUs (AMD EPYC), summing to 35 s."]}}